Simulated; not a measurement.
{"formula": "C10H9N3O2S", "space_group": "P-1", "property": "spin–orbit splittings at the band edges", "method": {"name": "r²SCAN with spin–orbit coupling", "program": "dft", "known_error": "In our tests on 11 semiconductors with no atom heavier than tellurium, r²SCAN's split-off energies were typically 5% under the measured ones (in Carrier and Wei, arXiv:cond-mat/0403409), while its gaps are usually too narrow, and its spin splittings have had only one test against measurement (Sakano et al., arXiv:1205.3005)."}, "notes": ["The bands, and so the gap, were made self-consistent with spin–orbit coupling, with no atom moved.", "The crystal has an inversion, which with time reversal keeps every level twofold, so no band's spins are split.", "Coordinates of k are in the reciprocal axes of the conventional cell.", "The remaining notes are on the crystal's structure and ground state.", "In a crystal of molecules, the gap in r²SCAN+rVV10 was typically 35 to 45% narrower than by G₀W₀ in our tests."], "values": {"r²SCAN_gap_without_the_coupling_eV": 3.05, "r²SCAN_gap_with_the_coupling_eV": 3.05, "valence_top_at": "zone-boundary point k = (0.5, −0.5, 0)", "conduction_bottom_at": "zone-boundary point k = (0, 0.5, 0)", "valence_spin_splitting_meV": 0, "valence_spin_splitting_coefficient_α_eV_Å": 0, "conduction_spin_splitting_meV": 0, "conduction_spin_splitting_coefficient_α_eV_Å": 0}, "structure": {"cell": {"a": 5.994, "b": 7.522, "c": 12.53, "alpha": 92.73, "beta": 107.65, "gamma": 111.99}, "sites": [["C", "2i", 0.0642, 0.3209, 0.4162], ["C", "2i", 0.0352, 0.0511, 0.6783], ["C", "2i", 0.1817, 0.1049, 0.3202], ["C", "2i", 0.2313, 0.2919, 0.3678], ["C", "2i", 0.1523, 0.8354, 0.5831], ["C", "2i", 0.1854, 0.7693, 0.9317], ["C", "2i", 0.2044, 0.0238, 0.6308], ["C", "2i", 0.3958, 0.7013, 0.0992], ["C", "2i", 0.4005, 0.2775, 0.9394], ["C", "2i", 0.3841, 0.7826, 0.8931], ["H", "2i", 0.1041, 0.4675, 0.4526], ["H", "2i", 0.0394, 0.2828, 0.9121], ["H", "2i", 0.0178, 0.7894, 0.8808], ["H", "2i", 0.3091, 0.079, 0.2819], ["H", "2i", 0.3975, 0.4145, 0.3659], ["H", "2i", 0.2804, 0.8119, 0.5443], ["H", "2i", 0.3936, 0.6611, 0.1807], ["H", "2i", 0.3703, 0.1472, 0.6293], ["H", "2i", 0.3743, 0.8098, 0.8079], ["O", "2i", 0.157, 0.6998, 0.2911], ["O", "2i", 0.2872, 0.4257, 0.7055], ["N", "2i", 0.1819, 0.2981, 0.8749], ["N", "2i", 0.1946, 0.7286, 0.035], ["N", "2i", 0.4075, 0.2376, 0.0428], ["S", "2i", 0.087, 0.2871, 0.7366]], "relaxed_in": "r²SCAN+rVV10", "starting_structure": "a measured one from the Crystallography Open Database"}, "ground_state": {"method": "r²SCAN+rVV10", "program": "dft", "energy_above_hull_meV_per_atom": 267, "magnetic_order": "none"}, "notes_on_the_results": {"notes": ["Without the coupling, neither edge is a threefold level that lies clear of the other bands, so no split-off energy is given.", "The remaining notes are on the crystal's structure and ground state.", "Its volume ends 5% smaller than in the measured structure from which it began. The calculation leaves out thermal and zero-point expansion."]}, "run_times": {"this_property": ["r²SCAN single point, 2 runs (50 atoms): 8 s (24 k-points) and 22 s (100 k-points) on 16 vCPUs (Intel Xeon).", "r²SCAN single point with band energies, 3 runs (50 atoms, 24 k-points): from 9 s (bands at 15 k-points) to 24 s (bands at 114 k-points) on 16 vCPUs (AMD EPYC), summing to 51 s.", "r²SCAN+SOC single point with band energies (50 atoms, 24 k-points, with a search for the band edges over many further k-points): 29 s on 16 vCPUs (Intel Xeon).", "Together these used 29 vCPU-minutes."]}}